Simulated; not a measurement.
{"formula": "Sc3Pd7", "space_group": "C2/m", "property": "relaxed structure and formation energy", "method": {"name": "r²SCAN", "program": "dft", "known_error": "On alloys and other crystals with few anions or none in our tests, it missed measured formation enthalpies by 0.05 eV per atom and volumes by 1.5% on average. Its competing phases and elements may have used any of our builds. Put on one zero, their energies agreed within 0.13 meV per atom in nine of ten, but about one magnetic run in fifty ended in another state."}, "notes": ["A learned potential took the relaxation's first steps, and DFT finished it. No distortion of lower symmetry was looked for, except any that an order of spins or orbitals brings, so the crystal may be unstable against one.", "The hull is built from a list of measured and predicted phases of these elements, in the same method. Most of those were relaxed by a learned potential and then loosely by DFT, which in a few left the potential's cell as it was.", "In our tests the cohesive energies of 22 transition metals missed by 0.4 eV per atom on average, and a compound carries its elements' errors in proportion.", "The states at the Fermi level are averaged over about 0.1 eV.", "A label such as Sc1 counts that element's sites, in the structure's order.", "The formation energy is relative to hcp Sc (ferromagnetic in r²SCAN, unlike the real metal; the moments lower that metal by about 40 meV per Sc atom) and fcc Pd (ferromagnetic in r²SCAN, unlike the real metal; the moments lower that metal by about 10 meV per Pd atom).", "Our list of phases has no other structure of this formula, so none was compared."], "values": {"formation_energy_eV_per_atom": -0.901, "energy_above_hull_meV_per_atom": 0, "cohesive_energy_eV_per_atom": 4.98, "band_gap_eV": 0.0, "states_at_fermi_level_per_eV_per_atom": 0.35, "unenhanced_sommerfeld_coefficient_mJ_per_K2_per_mol_of_atoms": 0.82, "density_g_per_cm3": 9.1, "volume_Å3_per_atom": 16.06, "magnetic_order": "none", "dimensions_of_bonding": 3, "is_polar": false, "nearest_neighbours_Å": {"Sc–Pd": 2.68}, "neighbours": {"Sc1": "12 Pd (6 at 2.80 and 6 at 2.88 Å) [cuboctahedron]", "Sc2": "10 Pd at 2.68 to 2.97 Å and 2 Sc at 3.27 Å [cuboctahedron]", "Pd1": "4 Sc (2 at 2.68 and 2 at 2.80 Å) and 8 Pd (4 at 2.83 and 4 at 2.86 Å) [cuboctahedron]", "Pd2": "5 Sc (2 at 2.72, 1 at 2.74 and 2 at 2.88 Å) and 7 Pd at 2.85 to 2.98 Å [cuboctahedron]", "Pd3": "5 Sc (2 at 2.75, 2 at 2.88 and 1 at 2.97 Å) and 7 Pd at 2.80 to 2.86 Å [cuboctahedron]", "Pd4": "4 Sc (2 at 2.76 and 2 at 2.80 Å) and 8 Pd at 2.80 to 2.87 Å [cuboctahedron]"}, "lowest_mixture_of_other_formulas": [{"formula": "Sc2Pd5", "space_group": "Pnma", "share_of_atoms": 0.84, "formation_energy_eV_per_atom": -0.899, "structure_is_by_analogy": true}, {"formula": "Sc3Pd5", "space_group": "Cmcm", "share_of_atoms": 0.16, "formation_energy_eV_per_atom": -0.917, "structure_is_from": "OQMD"}], "energy_above_that_mixture_meV_per_atom": 0}, "structure": {"cell": {"a": 14.621, "b": 4.038, "c": 5.607, "beta": 104}, "sites": [["Sc", "2a", 0, 0, 0], ["Sc", "4i", 0.1886, 0, 0.6299], ["Pd", "2c", 0, 0, 0.5], ["Pd", "4i", 0.2029, 0, 0.1257], ["Pd", "4i", 0.3955, 0, 0.6792], ["Pd", "4i", 0.4033, 0, 0.1846]], "relaxed_in": "r²SCAN", "before_relaxation": {"source": "a calculated one from the Alexandria database", "space_group": "C2/m", "cell": {"a": 14.702, "b": 4.09, "c": 5.648, "beta": 104.22}, "sites": [["Sc", "2a", 0, 0, 0], ["Sc", "4i", 0.1891, 0, 0.6298], ["Pd", "2c", 0, 0, 0.5], ["Pd", "4i", 0.2028, 0, 0.1256], ["Pd", "4i", 0.3952, 0, 0.6789], ["Pd", "4i", 0.403, 0, 0.1841]]}}, "notes_on_the_results": {"notes": ["The relaxed crystal is itself among the listed phases, one from OQMD.", "No lower state came from starting with parallel spins."]}, "run_times": {"relaxation_and_ground_state": ["The learned potential PET-MAD, first guess at the structure, which DFT may not use (10 atoms): 15 s on 4 vCPUs (AMD EPYC).", "r²SCAN single point, 2 runs (10 atoms): 13 s (200 k-points, light settings) and 16 s (72 k-points, spin-polarised) on 4 vCPUs (AMD EPYC).", "r²SCAN single point, 3 runs (10 atoms): from 9 s (200 k-points, spin-polarised, light settings) to 17 s (576 k-points) on 16 vCPUs (AMD EPYC), summing to 36 s.", "r²SCAN relaxation (10 atoms, 240 k-points, 6 steps): 14 s on 16 vCPUs (AMD EPYC).", "r²SCAN single point with band energies (10 atoms, 280 k-points, bands at 404 k-points): 18 s on 16 vCPUs (AMD EPYC).", "Together these used 21 vCPU-minutes."]}}